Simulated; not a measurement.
{"formula": "YAlF6", "space_group": "Fm-3m", "property": "point defect", "of": {"defect": "interstitial F"}, "method": {"name": "r²SCAN supercell at one k-point, searched from several starting structures in PBEsol, relaxed in VASP, given its energies by single points in our DFT code, corrected for its size, and set against HSE06's band edges", "program": "VASP 6.6.1 for the supercells' structures, with our DFT code for their energies, our DFT code for the band edges and the permittivity, and pydefect 0.10.1 for the correction", "known_error": "This sort of defect wasn't checked systematically, but donors' levels deeper than 0.1 eV were 0.4 eV from measured ones on average, and anion vacancies' 0.6 eV; formation energies were 0.5 eV off for Schottky and Frenkel pairs, nearly all in halides, and a like calculation of neutral oxygen vacancies was 0.8 eV off. All those tests but the oxygen vacancies' had VASP's energies for the supercells, and not our DFT code's. The cells weren't relaxed again in our DFT code, which would usually change the energies only slightly. A capture's relaxation and emission peak are more sensitive to that."}, "notes": ["Charges from +1 to −1 were calculated, in a supercell of 48 atoms whose images lie 9.7 Å apart. There, at one mean-value k-point, away from Γ, VASP relaxed nine defect structures with PBEsol, and then, with r²SCAN, the best at each charge that the defect held. A relaxation stops, often at its first step in the second functional, once it is predicted to gain under 4 meV more in the first or 8 meV in the second, and that gain is counted. One that runs out of steps may have up to 50 meV left. The size correction (after Kumagai and Oba) uses a static permittivity of 5.1.", "The remaining notes are on the crystal's structure and ground state.", "The gap of a halide in r²SCAN is typically 25 to 35% too narrow, by our tests."], "caution": "Some of these results are doubtful; see the notes after them.", "structure": {"cell": {"a": 7.949}, "sites": [["Y", "4a", 0, 0, 0], ["Al", "4b", 0.5, 0.5, 0.5], ["F", "24e", 0.273, 0, 0]], "relaxed_in": "r²SCAN", "starting_structure": "a calculated one from the Alexandria database"}, "values": {"host_band_gap_eV": 9.56, "stable_charges": [1, 0, -1], "transition_levels": [{"charges": "+1/0", "above_valence_band_eV": 0.81, "below_conduction_band_eV": 8.75}, {"charges": "0/-1", "above_valence_band_eV": 2.96, "below_conduction_band_eV": 6.6}], "formation_energy_with_fermi_level_at_valence_band_top_eV": {"+1": 0.91, "0": 1.72, "-1": 4.67}, "formation_energy_with_fermi_level_in_mid_gap_eV": -0.11, "growth_for_these_energies": {"favours_the_defect": "most", "chemical_potentials_from_elements_at_0_K_eV": {"F": -1.09}, "in_equilibrium_with": ["the phases into which the crystal would decompose, in its place", "F₂ gas at 1000 K and 1 bar"]}, "opposite_growth": {"chemical_potentials_from_elements_at_0_K_eV": {"F": -5.16}, "in_equilibrium_with": ["the phases into which the crystal would decompose, in its place", "elemental Al", "solid AlF₃ from the Materials Project"], "adds_to_formation_energy_eV": 4.07}, "unpaired_electrons": {"+1": null, "0": 1, "-1": 0}, "capture_of_a_carrier": {"charge_before": 0, "captures": "electron", "zero_phonon_line_eV": 6.61, "relaxation_energy_eV": 2.75, "mean_phonon_energy_meV": 55, "huang_rhys_factor": 50.3, "classical_barrier_to_nonradiative_capture_eV": 1.35, "emission_peak_if_radiative_eV": 3.86, "emission_width_at_300_K_eV": 1.03}}, "ground_state": {"method": "r²SCAN", "program": "our DFT code", "energy_above_hull_meV_per_atom": 43, "magnetic_order": "none"}, "notes_on_the_results": {"notes": ["Aligned by the mean electrostatic potential, HSE06's valence-band top lies 1.11 eV below r²SCAN's, and its conduction-band bottom 0.27 eV above r²SCAN's, whose gap is 8.18 eV with the supercell's settings. Unless it is said below, a deep level stays put while those edges move, so its depth changes by that edge's shift.", "The formation energies and levels are from single points in our DFT code with r²SCAN, at the same k-point, on the structures that VASP relaxed: the perfect cell's and the defect's at charges of +1, 0 and −1. The elements' energies are our DFT code's too, as the chemical potentials are. The structures, the spins, the orbitals that decide which states count and the relaxation that follows a capture are VASP's. So are r²SCAN's own gap and band edges above, and the energy by which the perfect crystal traps a carrier, which therefore compares only roughly with the energies here.", "At a charge of −1, it has 1 Y at 2.07 Å. At a charge of 0, with one unpaired electron and 96% of the atoms' spin on two F, it has 1 F at 1.97 Å and 1 Y at 2.39 Å. At a charge of +1, it has 2 F at 1.72 Å.", "These energies put the crystal 43 meV per atom above its competing phases of other formulas, so it is taken as level with them, which narrows the chemical potentials' range or fixes them. From its element at 0 K, whatever else that would form, it costs 1.09 eV less.", "At a charge of 0 the defect can capture an electron from the conduction-band bottom, which frees 6.61 eV. The atoms then move, by 4.4 amu^½ Å in mass-weighted distance, and give 2.75 eV to phonons, so the emission peaks at 3.86 eV. Of that relaxation, 0.76 eV is the correction for the cell's size, mostly for the ions' polarisation beyond it. The motion and its forces are only those within the cell. By the forces that set off that motion, the phonons' mean energy is 55 meV, and so the Huang–Rhys factor is 50. That makes the band 0.91 eV wide at half its height in the cold, and 1.03 eV at 300 K. The two states' parabolas cross 1.4 eV up, which is the classical barrier to capture without light. Any error in HSE06's gap passes into these energies. Stiff modes rule the phonons' mean energy, so the Huang–Rhys factor is a lower bound. The electron is taken from its band's edge, though by this method it first traps itself in this crystal, by 0.46 eV, which would lower the zero-phonon line by as much. In our tests in GaN, this method's emission peaks were 0.15 to 0.9 eV too low.", "The spin isn't settled, since with two unpaired electrons the charge of +1 lies only about 0.08 eV higher than with none.", "F₂ is taken as no richer than at 1000 K and 1 bar, and all else is at 0 K. With the Fermi level less than 4.89 eV below the conduction-band bottom its energy is below zero, so it would form until it had pushed the Fermi level back.", "The level (+1/0) lies inside r²SCAN's own valence band, and would leave the gap if it moved with that edge to HSE06's. By this method, the last hole at a charge of +1 is bound hardly more deeply, if at all, than one that traps itself in the perfect crystal, which gains 1.68 eV with its self-interaction avoided. So it may belong or pass to the host, and that charge may not be stable. Each charge's spin was chosen at a k-point that splits degenerate levels, and in PBEsol unless another came close there, so a higher one may be the true one. Only its likeliest places were calculated, so a lower one may have been missed. Only the nearest neighbours are listed, so longer bonds may be left out. HSE06 often makes so wide a gap too narrow, by a few tenths of an eV or, in the widest, by over 2 eV, so levels may lie further from one edge or both than is given, and one just inside the true gap may be missed. The edges' error also passes into the formation energies of charged states, and of those with a shallow or localised carrier."]}, "run_times": {"this_property": ["Our DFT code, r²SCAN single point (8 atoms, 4×4×4 k-mesh): 6 s on 4 vCPUs (Intel Xeon).", "Our DFT code, HSE06 single point (8 atoms, 4×4×4 k-mesh): 13 s on 16 vCPUs (Intel Xeon).", "Our DFT code, r²SCAN single point with band energies (8 atoms, 5×5×5 k-mesh, bands at 4 k-points): 6 s on 4 vCPUs (Intel Xeon).", "Our DFT code, r²SCAN DFPT Γ-point phonons, permittivity and Born charges with their ground state (8 atoms, 4×4×4 k-mesh, further k-points of its own for the field's response): 30 s on 4 vCPUs (Intel Xeon).", "pydefect, finite-size charge corrections, 12 runs: 2 to 3 s each on 4 vCPUs (AMD EPYC), summing to 27 s.", "Our DFT code, r²SCAN single point, 4 runs (1 k-point): from 9 s (48 atoms) to 28 s (49 atoms, spin-polarised) on 4 vCPUs (Intel Xeon), summing to 63 s.", "Its runs, timed or not, include those on the perfect crystal, and any on an element, but not those behind its hull of competing phases."]}}